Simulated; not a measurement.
{"formula": "GaSe2", "space_group": "P1", "property": "Raman spectrum", "method": {"name": "harmonic modes at Γ, from force constants by displacements in r²SCAN+rVV10, and Born charges and Raman tensors by perturbation theory in r²SCAN, with Placzek's formula for a powder's areas at 532 nm and 300 K, off resonance", "program": "The DFT code, with our own scripts for the modes, their symmetries and their areas", "known_error": "In our tests on 40 insulators, half of 110 measured Raman lines were met within 1.4%, and nine in ten within 7%; the line of largest area was the one that is measured strongest in 8 of 10 crystals (whose spectra we took from memory), and no efficiency was set against a measured one."}, "notes": ["Strongest means of largest area. Widths aren't calculated, and a narrow line may stand taller.", "Only a few kinds of bond are examined in naming a mode's motion, so it may also stretch others.", "Stability away from Γ wasn't calculated."], "caution": "Some of these results are doubtful; see the notes after them.", "values": {"lines_allowed_by_symmetry": 15, "strongest_line_cm-1": 234, "strongest_line_percent_of_area": 27, "strongest_line_efficiency_1e-9_per_cm_per_sr": 22000, "total_efficiency_1e-9_per_cm_per_sr": 84000, "lines": [{"frequency_cm-1": 61, "symmetry": "A", "area_percent_of_strongest": 27, "kinetic_energy_and_motion": "Se 54%, Ga 46%"}, {"frequency_cm-1": 68, "symmetry": "A", "area_percent_of_strongest": 49, "kinetic_energy_and_motion": "Se 79%, Ga 21%"}, {"frequency_cm-1": 79, "symmetry": "A", "area_percent_of_strongest": 16, "kinetic_energy_and_motion": "Se 92%"}, {"frequency_cm-1": 86, "symmetry": "A", "area_percent_of_strongest": 66, "kinetic_energy_and_motion": "Se 84%, Ga 16%"}, {"frequency_cm-1": 96, "symmetry": "A", "area_percent_of_strongest": 31, "kinetic_energy_and_motion": "Se 68%, Ga 32%"}, {"frequency_cm-1": 126, "symmetry": "A", "area_percent_of_strongest": 3, "kinetic_energy_and_motion": "Se 52%, Ga 48%"}, {"frequency_cm-1": 172, "symmetry": "A", "area_percent_of_strongest": 31, "kinetic_energy_and_motion": "Se 93%"}, {"frequency_cm-1": 179, "symmetry": "A", "area_percent_of_strongest": 5, "kinetic_energy_and_motion": "Se 78%, Ga 22%"}, {"frequency_cm-1": 191, "symmetry": "A", "area_percent_of_strongest": 4, "kinetic_energy_and_motion": "Se 59%, Ga 41%; stretches Ga–Se"}, {"frequency_cm-1": 208, "symmetry": "A", "area_percent_of_strongest": 8, "kinetic_energy_and_motion": "Se 63%, Ga 37%; stretches Ga–Se"}, {"frequency_cm-1": 219, "symmetry": "A", "area_percent_of_strongest": 20, "kinetic_energy_and_motion": "Se 52%, Ga 48%; stretches Ga–Se"}, {"frequency_cm-1": 234, "symmetry": "A", "area_percent_of_strongest": 100, "kinetic_energy_and_motion": "Se 93%; stretches Se–Se"}, {"frequency_cm-1": 252, "symmetry": "A", "area_percent_of_strongest": 4, "kinetic_energy_and_motion": "Ga 62%, Se 38%; stretches Ga–Se"}, {"frequency_cm-1": 267, "symmetry": "A", "area_percent_of_strongest": 2, "kinetic_energy_and_motion": "Ga 51%, Se 49%; stretches Ga–Se"}, {"frequency_cm-1": 289, "symmetry": "A", "area_percent_of_strongest": 12, "kinetic_energy_and_motion": "Ga 64%, Se 36%; stretches Ga–Se"}], "optical_modes_by_where_symmetry_allows_them": {"Raman and infrared": "15A"}, "mean_electronic_permittivity": 8.57}, "structure": {"cell": {"a": 3.849, "b": 6.041, "c": 6.901, "alpha": 69.54, "beta": 87.06, "gamma": 81.91}, "sites": [["Ga", "1a", 0, 0, 0], ["Ga", "1a", 0.324, 0.582, 0.739], ["Se", "1a", 0.1234, 0.9949, 0.6667], ["Se", "1a", 0.4014, 0.4863, 0.4292], ["Se", "1a", 0.4973, 0.8919, 0.2387], ["Se", "1a", 0.8427, 0.4184, 0.9709]], "relaxed_in": "r²SCAN+rVV10", "starting_structure": "a calculated one from the Alexandria database"}, "ground_state": {"method": "r²SCAN+rVV10", "program": "dft", "energy_above_hull_meV_per_atom": 82, "magnetic_order": "none"}, "notes_on_the_results": {"notes": ["The line at 86 cm⁻¹ is 66% as strong as the strongest, so the calculation's error could make them change places.", "In the vibration at 234 cm⁻¹, with the largest move of an atom taken as 0.1 Å, the first-order changes of length include −0.06 to +0.08 Å for Ga–Se (2.33 to 2.49 Å long, and changing most at 2.48) and −0.17 Å for Se–Se (2.41 Å long).", "For the three strongest lines, the sites with at least 15% of the kinetic energy are: Se3 (50%) and Se2 (26%) in the A line at 234 cm⁻¹; Se1 (28%), Se3 (27%) and Se2 (19%) in the A line at 86 cm⁻¹; Se1 (53%), Ga1 (19%) and Se3 (16%) in the A line at 68 cm⁻¹. An element's sites are numbered in the structure's order.", "With a least direct gap of only 1.11 eV in r²SCAN+rVV10, the Raman strengths are rough, and in our test a gap of 1.2 eV gave ZnO the wrong strongest line. They grow fast as a gap narrows, so any error in the gap shows in them, and a laser of 2.33 eV that is near the real gap, or above it, gives other strengths, by resonance.", "Polar modes are given at their transverse frequencies, with only the Raman area that is scattered within about 15 cm⁻¹ of those. Their longitudinal and oblique waves scatter at other frequencies, up to 305 cm⁻¹, and are left out of the lines, the total and the shares.", "The remaining notes are on the crystal's structure and ground state.", "At its size, the gap in r²SCAN+rVV10 is typically 20 to 40% too narrow, by our tests, and can be under half the real one."]}, "run_times": {"this_property": ["r²SCAN+rVV10 finite-difference Γ-point phonons with their ground state (6 atoms, 160 k-points): 82 s on 16 vCPUs (AMD EPYC).", "r²SCAN DFPT permittivity and Born charges with their ground state (6 atoms, 160 k-points, 576-point k-mesh for the density and further k-points of its own for the field's response): 2.2 min on 16 vCPUs (AMD EPYC).", "r²SCAN DFPT Raman tensors and χ⁽²⁾ with their ground state (6 atoms, 96 k-points, 1,008-point k-mesh for the density and further k-points of its own for the field's response): 43 min on 16 vCPUs (Intel Xeon).", "Together these used 12 vCPU-hours."]}}